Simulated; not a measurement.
{"formula": "Ti6Ga2C", "space_group": "Fm-3m", "property": "relaxed structure and formation energy", "method": {"name": "r²SCAN", "program": "dft", "known_error": "On alloys and other crystals with few anions or none in our tests, it missed measured formation enthalpies by 0.05 eV per atom and volumes by 1.5% on average. Its competing phases and elements may have used any of our builds. Put on one zero, their energies agreed within 0.13 meV per atom in nine of ten, but about one magnetic run in fifty ended in another state."}, "notes": ["A learned potential took the relaxation's first steps, and DFT finished it. No distortion of lower symmetry was looked for, except any that an order of spins or orbitals brings, so the crystal may be unstable against one.", "The hull is built from a list of measured and predicted phases of these elements, in the same method. Most of those were relaxed by a learned potential and then loosely by DFT, which in a few left the potential's cell as it was.", "In our tests the cohesive energies of 22 transition metals missed by 0.4 eV per atom on average, and a compound carries its elements' errors in proportion.", "The states at the Fermi level are averaged over about 0.1 eV.", "The formation energy is relative to ω-Ti (lower in r²SCAN than its usual form), α-Ga and graphite.", "Our list of phases has no other structure of this formula, so none was compared."], "caution": "Some of these results are doubtful; see the notes after them.", "structure": {"cell": {"a": 8.174}, "sites": [["Ti", "24e", 0.2546, 0, 0], ["Ga", "8c", 0.25, 0.25, 0.25], ["C", "4a", 0, 0, 0]], "relaxed_in": "r²SCAN", "before_relaxation": {"source": "a calculated one from the Alexandria database", "space_group": "Fm-3m", "cell": {"a": 8.203}, "sites": [["Ti", "24e", 0.2553, 0, 0], ["Ga", "8c", 0.25, 0.25, 0.25], ["C", "4a", 0, 0, 0]]}}, "values": {"formation_energy_eV_per_atom": -0.51, "energy_above_hull_meV_per_atom": 65, "cohesive_energy_eV_per_atom": 5.11, "band_gap_eV": 0.0, "states_at_fermi_level_per_eV_per_atom": 0.92, "unenhanced_sommerfeld_coefficient_mJ_per_K2_per_mol_of_atoms": 2.17, "density_g_per_cm3": 5.34, "volume_Å3_per_atom": 15.17, "magnetic_order": "ferromagnetic", "kind_of_order_is_decided_in_this_method": true, "net_moment_μB_per_formula_unit": 2.99, "dimensions_of_bonding": 3, "is_polar": false, "nearest_neighbours_Å": {"Ti–C": 2.08, "Ti–Ga": 2.89}, "neighbours": {"Ti": "1 C at 2.08 Å, 8 Ti (4 at 2.84 and 4 at 2.94 Å) and 4 Ga at 2.89 Å", "Ga": "12 Ti at 2.89 Å [cuboctahedron]", "C": "6 Ti at 2.08 Å [CTi₆ octahedron]"}, "lowest_mixture_of_other_formulas": [{"formula": "Ti3GaC", "space_group": "Cmcm", "share_of_atoms": 0.556, "formation_energy_eV_per_atom": -0.757, "structure_is_from": "OQMD"}, {"formula": "Ti3Ga", "space_group": "P6_3/mmc", "share_of_atoms": 0.444, "formation_energy_eV_per_atom": -0.346, "structure_is_from": "the Materials Project"}], "energy_above_that_mixture_meV_per_atom": 65}, "notes_on_the_results": {"notes": ["In a separate calculation of its elastic constants at 0 K, a strain lowered the structure's energy, so it came out mechanically unstable. These values are for it undistorted.", "DFT often gives a metal weak moments that the real one lacks, so this one's may not be real."]}, "run_times": {"relaxation_and_ground_state": ["The learned potential PET-MAD, first guess at the structure, which DFT may not use (9 atoms): 11 s on 4 vCPUs (AMD EPYC).", "r²SCAN single point, 11 runs (9 atoms): from 5 s (7×7×7 k-mesh, light settings) to 40 s (7×7×7 k-mesh, spin-polarised, light settings) on 4 vCPUs (AMD EPYC), summing to 2.6 min.", "r²SCAN single point, 6 runs (18 atoms, spin-polarised): from 11 s (216 k-points, light settings) to 18 s (432 k-points) on 16 vCPUs (AMD EPYC), summing to 84 s.", "r²SCAN relaxation, 2 runs (spin-polarised): 11 s (9 atoms, 7×7×7 k-mesh, 6 steps) and 15 s (18 atoms, 150 k-points, 5 steps) on 16 vCPUs (AMD EPYC).", "r²SCAN relaxation (9 atoms, 7×7×7 k-mesh, 5 steps): 10 s on 4 vCPUs (AMD EPYC).", "r²SCAN single point with band energies (9 atoms, 864 k-points, bands at 72 k-points, spin-polarised): 9 s on 16 vCPUs (AMD EPYC).", "Together these used 43 vCPU-minutes."]}}